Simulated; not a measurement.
{"material": "PdCu₃ on InAs(110)", "family": "metallic compounds on III–V and II–VI semiconductors", "design": {"semiconductor": "InAs", "face": "(110)", "contact": "PdCu3"}, "name": "PdCu₃ on InAs(110)", "semiconductor": "InAs", "semiconductor_face": "(110)", "contact": "PdCu3", "contact_structure": "relaxed from COD 5910109", "contact_space_group": "Pm-3m", "spin": "none, so any magnetic order is left out", "terminating_element": null, "segregated_element": null, "method": "Periodic cells of alternating semiconductor and contact, each with two interfaces and its own orientation of the contact, which takes the strain. The learned potential PET-MAD chose each cell's endings and arrangement. Our DFT code then relaxed all but the semiconductor's middle in r²SCAN (PAW, 480 eV). A barrier joins r²SCAN's Fermi level to the bulk's HSE06 band edges through the electrostatic potential in that middle, with spin–orbit coupling in the valence edge. It and the interface energy are means of the cell's two interfaces. The interface energy is against the bulk semiconductor and the strained contact, whose strain energy is the learned potential's, at the chemical potentials given, which are in the middle of any range that is left free, and against the pure element for any added atoms. That with no reservoir has each cell at the potentials that favour it least, of those that the two crystals allow. A relaxation has settled once its forces are under 0.12 eV/Å and the next step promises under 0.03 eV, or once they are under 0.35 eV/Å and two steps have gained under 0.03 eV.", "check_against_measurements": {"summary": "This method failed its comparison with measurements on such contacts. Against 47 published barriers of cleanly laid contacts on III–V crystals, nearly all pure metals and two on an antimony-covered face, it was 0.30 eV off (root mean square), and 0.19 eV too low on average. The difference between two contacts on one crystal was 0.22 eV off, which is worse than the 0.17 eV of predicting none, though the difference between two semiconductors under one metal did beat that. These compounds, the ordered alloys and interface energies are unchecked. So these values are this method's, and aren't known to be a real contact's.", "properties": {}}, "notes": ["arsenic's chemical potential is against its layers as r²SCAN relaxed them, which lie much further apart than in grey arsenic", "every interface is clean and at 0 K; the search lets the outer 3 to 4 Å of each crystal mix, which for a reactive metal can take up most or all of the contact, as that may be only 11 Å thick", "the search is short and can miss the lowest arrangement, and the barriers have no image lowering or band bending", "the k-mesh is shifted to leave out the zone's centre, so states at a band's very edge aren't sampled; a negative barrier means that the Fermi level lies in the band, and its size is rough", "VASP supplied the band edges' small steps from the k-mesh to the true extrema, and the spin–orbit shift"], "caution": "Some of these results are doubtful; see the notes after them.", "electron_barrier_eV": -0.43, "hole_barrier_eV": 0.68, "hse06_band_gap_eV": 0.25, "interface_energy_J_per_m2": 0.58, "interface_energy_with_no_reservoir_J_per_m2": 0.72, "values_are": "means over the cells", "cells_without_a_result": 0, "barrier_standard_error_eV": 0.08, "barrier_standard_error_is": "from the 0.14 eV by which such a contact's cells usually scatter", "chemical_potentials_against_the_elements_eV": {"In": -0.39, "As": -0.39, "Pd": -0.2, "Cu": -0.07}, "cells": [{"contact_face": "(100)", "contact_strains_percent": [1.8, -4.0], "area_angstrom2": 79.1, "formula": "As39Cu60In39Pd28", "electron_barrier_eV": -0.51, "hole_barrier_eV": 0.76, "interface_energy_J_per_m2": 0.54, "rough_electron_barriers_at_the_semiconductors_upper_and_lower_faces_from_the_field_in_its_middle_eV": [-0.43, -0.59], "k_mesh": [4, 4, 1], "largest_force_eV_per_angstrom": 0.039, "relaxation_settled": true, "thickest_mixed_layer_angstrom": 2.0, "contact_atoms": 88, "contact_atoms_over_3.6_angstrom_from_the_semiconductors": 54, "structure_from_the_learned_potential": {"lattice_angstrom": [[4.319, 6.108, 0.0], [-8.638, 6.108, 0.0], [-4.124, -0.376, 41.532]], "species": ["Cu", "Cu", "Cu", "Cu", "Cu", "Cu", "Cu", "Cu", "Cu", "Cu", "Cu", "Cu", "Cu", "Cu", "Cu", "Cu", "Cu", "Pd", "Pd", "Cu", "Pd", "Pd", "Pd", "Pd", "As", "As", "As", "In", "In", "Pd", "In", "Pd", "In", "As", "As", "In", "In", "As", "As", "As", "In", "As", "In", "In", "In", "As", "In", "As", "In", "As", "In", "As", "In", "As", "In", "As", "In", "As", "In", "As", "In", "As", "In", "As", "In", "As", "In", "As", "In", "As", "In", "As", "In", "As", "In", "As", "In", "As", "In", "As", "In", "In", "As", "As", "As", "In", "As", "In", "In", "As", "In", "As", "In", "As", "As", "In", "In", "As", "Pd", "In", "Pd", "Pd", "In", "As", "As", "As", "In", "Pd", "Pd", "Pd", "Cu", "Pd", "Cu", "Cu", "Pd", "Cu", "Cu", "Cu", "Cu", "Cu", "Cu", "Cu", "Cu", "Cu", "Cu", "Cu", "Cu", "Cu", "Cu", "Cu", "Cu", "Cu", "Cu", "Cu", "Cu", "Cu", "Pd", "Pd", "Pd", "Pd", "Pd", "Pd", "Cu", "Cu", "Cu", "Cu", "Cu", "Cu", "Cu", "Cu", "Cu", "Cu", "Cu", "Cu", "Cu", "Cu", "Cu", "Cu", "Cu", "Cu", "Pd", "Pd", "Pd", "Pd", "Pd", "Pd"], "cartesian_positions_angstrom": [[-1.253, 6.91, -16.023], [1.322, 7.404, -16.03], [-4.463, 11.486, -16.03], [-0.521, 1.854, -16.032], [1.699, 4.838, -16.021], [-6.233, 5.878, -16.014], [-3.371, 3.849, -15.999], [-4.126, 8.954, -16.0], [-1.592, 9.455, -15.994], [-6.604, 8.444, -15.995], [-3.752, 6.397, -15.978], [-0.857, 4.354, -15.978], [-7.708, 6.95, -14.32], [0.245, 5.871, -14.296], [-2.712, 7.935, -14.189], [-4.808, 4.822, -14.16], [-1.92, 2.831, -14.151], [-0.141, 8.345, -14.122], [2.768, 6.377, -14.111], [-5.532, 9.936, -14.099], [-3.066, 10.549, -14.076], [-2.305, 5.413, -14.054], [-5.185, 7.358, -14.022], [0.586, 3.376, -14.022], [-1.661, 9.354, -12.507], [1.308, 7.215, -12.345], [-6.782, 8.2, -12.314], [-0.642, 4.802, -12.066], [-4.285, 11.976, -12.062], [-3.216, 3.603, -11.978], [-3.857, 6.274, -11.916], [-4.107, 8.904, -11.842], [-6.414, 9.128, -9.771], [-4.352, 4.668, -9.734], [-4.396, 10.846, -9.708], [-2.248, 9.28, -9.721], [-2.245, 2.947, -9.607], [-0.023, 4.391, -9.58], [-2.141, 7.68, -7.626], [-6.411, 7.639, -7.598], [-0.053, 6.076, -7.548], [2.112, 7.55, -7.516], [-4.259, 6.124, -7.516], [0.04, 0.077, -7.469], [-2.16, 9.162, -5.399], [-4.319, 4.581, -5.399], [-6.478, 9.162, -5.399], [-4.319, 10.689, -5.399], [-2.16, 3.054, -5.399], [0.0, 4.581, -5.399], [-4.319, 6.108, -3.239], [-2.16, 7.635, -3.239], [-8.638, 6.108, -3.239], [-6.478, 7.635, -3.239], [0.0, 6.108, -3.239], [-2.16, 1.527, -3.239], [-2.16, 9.162, -1.08], [-4.319, 4.581, -1.08], [-6.478, 9.162, -1.08], [-4.319, 10.689, -1.08], [-2.16, 3.054, -1.08], [0.0, 4.581, -1.08], [-4.319, 6.108, 1.08], [-2.16, 7.635, 1.08], [-8.638, 6.108, 1.08], [-6.478, 7.635, 1.08], [0.0, 6.108, 1.08], [-2.16, 1.527, 1.08], [-2.16, 9.162, 3.239], [-4.319, 4.581, 3.239], [-6.478, 9.162, 3.239], [-4.319, 10.689, 3.239], [-2.16, 3.054, 3.239], [0.0, 4.581, 3.239], [-4.319, 6.108, 5.399], [-2.16, 7.635, 5.399], [-8.638, 6.108, 5.399], [-6.478, 7.635, 5.399], [0.0, 6.108, 5.399], [-2.16, 1.527, 5.399], [2.164, 3.083, 7.512], [-2.183, 9.149, 7.55], [-0.004, 4.579, 7.561], [-4.328, 4.55, 7.564], [-4.326, 10.706, 7.564], [-2.166, 3.046, 7.562], [-6.478, 7.577, 9.62], [-0.071, 0.068, 9.678], [0.058, 6.129, 9.685], [-2.162, 7.55, 9.696], [-4.357, 6.034, 9.732], [-2.196, 1.636, 9.823], [-2.163, 9.271, 11.629], [-4.362, 10.702, 11.765], [0.094, 4.472, 11.793], [-6.389, 8.952, 11.814], [-2.225, 3.206, 12.001], [-4.342, 4.884, 12.162], [-5.029, 6.801, 13.793], [-7.735, 5.781, 13.962], [0.546, 2.41, 13.978], [-1.229, 9.844, 14.037], [0.359, 5.619, 14.084], [-2.377, 7.589, 14.244], [-2.12, 1.776, 14.34], [-5.694, 9.071, 14.571], [-3.904, 5.408, 15.797], [-0.559, 0.86, 16.061], [-1.333, 6.076, 16.072], [-3.575, 2.861, 16.087], [-1.069, 3.464, 16.102], [1.408, 4.035, 16.161], [-4.186, 8.051, 16.21], [-6.691, 7.564, 16.217], [-6.513, 5.034, 16.237], [-4.65, 10.537, 16.246], [-1.793, 8.622, 16.318], [1.217, 6.525, 16.377], [-2.46, 4.484, 18.01], [-5.694, 9.048, 18.035], [0.403, 2.463, 18.033], [-2.065, 1.951, 18.033], [-2.825, 7.036, 18.036], [-4.978, 3.963, 18.052], [0.011, 5.012, 18.052], [-5.315, 6.531, 18.06], [-7.881, 6.058, 18.086], [2.617, 5.489, 18.087], [-3.222, 9.588, 18.101], [-0.312, 7.554, 18.092], [1.136, 6.526, 19.925], [-4.623, 10.602, 19.96], [-1.744, 8.57, 19.944], [-1.023, 3.48, 19.919], [-6.785, 7.55, 19.93], [-3.899, 5.503, 19.922], [1.496, 3.98, 19.9], [-4.263, 8.046, 19.923], [-1.398, 6.022, 19.926], [-0.67, 0.942, 19.937], [-6.415, 5.006, 19.923], [-3.528, 2.966, 19.91], [0.063, 4.999, 21.778], [-5.704, 9.07, 21.789], [-2.835, 7.042, 21.798], [-2.108, 1.951, 21.798], [-7.861, 6.022, 21.798], [-4.979, 3.984, 21.793], [2.57, 5.512, 21.795], [-3.186, 9.585, 21.795], [-0.302, 7.55, 21.786], [0.416, 2.461, 21.788], [-5.346, 6.528, 21.801], [-2.467, 4.494, 21.789], [1.139, 6.533, 23.658], [-4.62, 10.6, 23.658], [-1.749, 8.571, 23.645], [-1.019, 3.472, 23.637], [-6.793, 7.552, 23.657], [-3.902, 5.51, 23.665], [1.5, 3.983, 23.66], [-4.271, 8.061, 23.676], [-1.375, 6.018, 23.641], [-0.662, 0.929, 23.67], [-6.424, 5.001, 23.676], [-3.542, 2.971, 23.666]]}, "structure_relaxed_in_r2scan": {"lattice_angstrom": [[4.319, 6.108, 0.0], [-8.638, 6.108, 0.0], [-4.13, -0.381, 41.578]], "species": ["Cu", "Cu", "Cu", "Cu", "Cu", "Cu", "Cu", "Cu", "Cu", "Cu", "Cu", "Cu", "Cu", "Cu", "Cu", "Cu", "Cu", "Pd", "Pd", "Cu", "Pd", "Pd", "Pd", "Pd", "As", "As", "As", "In", "In", "Pd", "In", "Pd", "In", "As", "As", "In", "In", "As", "As", "As", "In", "As", "In", "In", "In", "As", "In", "As", "In", "As", "In", "As", "In", "As", "In", "As", "In", "As", "In", "As", "In", "As", "In", "As", "In", "As", "In", "As", "In", "As", "In", "As", "In", "As", "In", "As", "In", "As", "In", "As", "In", "In", "As", "As", "As", "In", "As", "In", "In", "As", "In", "As", "In", "As", "As", "In", "In", "As", "Pd", "In", "Pd", "Pd", "In", "As", "As", "As", "In", "Pd", "Pd", "Pd", "Cu", "Pd", "Cu", "Cu", "Pd", "Cu", "Cu", "Cu", "Cu", "Cu", "Cu", "Cu", "Cu", "Cu", "Cu", "Cu", "Cu", "Cu", "Cu", "Cu", "Cu", "Cu", "Cu", "Cu", "Cu", "Cu", "Pd", "Pd", "Pd", "Pd", "Pd", "Pd", "Cu", "Cu", "Cu", "Cu", "Cu", "Cu", "Cu", "Cu", "Cu", "Cu", "Cu", "Cu", "Cu", "Cu", "Cu", "Cu", "Cu", "Cu", "Pd", "Pd", "Pd", "Pd", "Pd", "Pd"], "cartesian_positions_angstrom": [[-1.24, 6.908, -16.04], [1.325, 7.41, -16.04], [-4.465, 11.477, -16.064], [-0.519, 1.848, -16.064], [1.701, 4.831, -16.054], [-6.223, 5.88, -16.04], [-3.362, 3.845, -16.017], [-4.126, 8.958, -16.027], [-1.585, 9.451, -16.007], [-6.601, 8.447, -16.017], [-3.752, 6.394, -15.991], [-0.843, 4.343, -16.008], [-7.704, 6.945, -14.371], [0.25, 5.863, -14.317], [-2.712, 7.923, -14.23], [-4.812, 4.822, -14.185], [-1.907, 2.828, -14.164], [-0.122, 8.344, -14.12], [2.772, 6.365, -14.137], [-5.533, 9.932, -14.111], [-3.078, 10.552, -14.108], [-2.295, 5.4, -14.083], [-5.193, 7.364, -14.045], [0.595, 3.356, -14.053], [-1.678, 9.349, -12.538], [1.354, 7.21, -12.349], [-6.804, 8.185, -12.291], [-0.614, 4.757, -12.089], [-4.262, 11.99, -12.073], [-3.196, 3.567, -11.946], [-3.847, 6.237, -11.958], [-4.093, 8.858, -11.893], [-6.432, 9.135, -9.782], [-4.415, 4.66, -9.744], [-4.421, 10.859, -9.697], [-2.303, 9.244, -9.757], [-2.255, 3.035, -9.55], [-0.022, 4.434, -9.553], [-2.162, 7.685, -7.6], [-6.419, 7.653, -7.578], [-0.057, 6.104, -7.544], [2.116, 7.567, -7.495], [-4.27, 6.117, -7.539], [0.042, 0.072, -7.489], [-2.16, 9.162, -5.399], [-4.319, 4.581, -5.399], [-6.478, 9.162, -5.399], [-4.319, 10.689, -5.399], [-2.16, 3.054, -5.399], [0.0, 4.581, -5.399], [-4.319, 6.108, -3.239], [-2.16, 7.635, -3.239], [-8.638, 6.108, -3.239], [-6.478, 7.635, -3.239], [0.0, 6.108, -3.239], [-2.16, 1.527, -3.239], [-2.16, 9.162, -1.08], [-4.319, 4.581, -1.08], [-6.478, 9.162, -1.08], [-4.319, 10.689, -1.08], [-2.16, 3.054, -1.08], [0.0, 4.581, -1.08], [-4.319, 6.108, 1.08], [-2.16, 7.635, 1.08], [-8.638, 6.108, 1.08], [-6.478, 7.635, 1.08], [0.0, 6.108, 1.08], [-2.16, 1.527, 1.08], [-2.16, 9.162, 3.239], [-4.319, 4.581, 3.239], [-6.478, 9.162, 3.239], [-4.319, 10.689, 3.239], [-2.16, 3.054, 3.239], [0.0, 4.581, 3.239], [-4.319, 6.108, 5.399], [-2.16, 7.635, 5.399], [-8.638, 6.108, 5.399], [-6.478, 7.635, 5.399], [0.0, 6.108, 5.399], [-2.16, 1.527, 5.399], [2.161, 3.092, 7.52], [-2.176, 9.158, 7.562], [-0.004, 4.593, 7.547], [-4.321, 4.562, 7.548], [-4.325, 10.717, 7.558], [-2.159, 3.044, 7.582], [-6.493, 7.589, 9.596], [-0.073, 0.058, 9.708], [0.067, 6.137, 9.694], [-2.159, 7.568, 9.686], [-4.364, 6.059, 9.723], [-2.187, 1.655, 9.829], [-2.165, 9.291, 11.64], [-4.383, 10.692, 11.788], [0.095, 4.486, 11.772], [-6.409, 8.919, 11.84], [-2.233, 3.24, 12.046], [-4.341, 4.921, 12.123], [-5.01, 6.774, 13.773], [-7.726, 5.804, 13.977], [0.513, 2.382, 13.989], [-1.178, 9.817, 14.023], [0.351, 5.668, 14.075], [-2.321, 7.553, 14.241], [-2.145, 1.763, 14.314], [-5.724, 9.047, 14.578], [-3.896, 5.408, 15.82], [-0.574, 0.875, 16.074], [-1.33, 6.054, 16.092], [-3.57, 2.852, 16.107], [-1.071, 3.46, 16.099], [1.396, 4.049, 16.152], [-4.177, 8.044, 16.179], [-6.703, 7.553, 16.23], [-6.509, 5.016, 16.23], [-4.654, 10.537, 16.235], [-1.78, 8.619, 16.318], [1.2, 6.527, 16.419], [-2.454, 4.472, 18.021], [-5.693, 9.047, 18.024], [0.41, 2.466, 18.037], [-2.055, 1.954, 18.036], [-2.829, 7.035, 18.029], [-4.974, 3.957, 18.058], [0.016, 5.001, 18.061], [-5.316, 6.529, 18.058], [-7.884, 6.05, 18.073], [2.624, 5.487, 18.086], [-3.224, 9.572, 18.094], [-0.32, 7.548, 18.107], [1.136, 6.52, 19.924], [-4.622, 10.596, 19.957], [-1.744, 8.567, 19.939], [-1.019, 3.478, 19.927], [-6.782, 7.547, 19.924], [-3.9, 5.5, 19.921], [1.506, 3.975, 19.907], [-4.266, 8.042, 19.926], [-1.407, 6.018, 19.932], [-0.66, 0.939, 19.936], [-6.42, 5.007, 19.918], [-3.528, 2.96, 19.915], [0.066, 4.998, 21.788], [-5.697, 9.064, 21.798], [-2.836, 7.043, 21.809], [-2.102, 1.942, 21.807], [-7.861, 6.02, 21.809], [-4.983, 3.981, 21.8], [2.579, 5.513, 21.807], [-3.18, 9.582, 21.804], [-0.304, 7.542, 21.799], [0.423, 2.458, 21.801], [-5.345, 6.524, 21.813], [-2.469, 4.484, 21.801], [1.136, 6.525, 23.679], [-4.62, 10.592, 23.68], [-1.75, 8.566, 23.665], [-1.018, 3.47, 23.651], [-6.789, 7.548, 23.686], [-3.903, 5.508, 23.686], [1.507, 3.976, 23.671], [-4.27, 8.058, 23.694], [-1.387, 6.015, 23.654], [-0.657, 0.928, 23.687], [-6.427, 4.999, 23.692], [-3.542, 2.963, 23.671]]}}, {"contact_face": "(110)", "contact_strains_percent": [1.8, 1.8], "area_angstrom2": 79.1, "formula": "As39Cu63In39Pd27", "electron_barrier_eV": -0.39, "hole_barrier_eV": 0.64, "interface_energy_J_per_m2": 0.67, "rough_electron_barriers_at_the_semiconductors_upper_and_lower_faces_from_the_field_in_its_middle_eV": [-0.34, -0.44], "k_mesh": [4, 4, 1], "largest_force_eV_per_angstrom": 0.09, "relaxation_settled": true, "thickest_mixed_layer_angstrom": 2.2, "contact_atoms": 90, "contact_atoms_over_3.6_angstrom_from_the_semiconductors": 53, "structure_from_the_learned_potential": {"lattice_angstrom": [[4.319, 6.108, 0.0], [-8.638, 6.108, 0.0], [-3.788, -0.275, 41.81]], "species": ["Cu", "Cu", "Pd", "Cu", "Cu", "Pd", "Pd", "Pd", "Cu", "Cu", "Cu", "Cu", "Cu", "Cu", "Cu", "Cu", "Cu", "Pd", "Pd", "Pd", "Cu", "Cu", "As", "In", "As", "As", "In", "In", "Pd", "Pd", "As", "In", "In", "As", "In", "As", "As", "In", "As", "As", "In", "In", "As", "In", "As", "In", "As", "In", "In", "As", "In", "As", "In", "As", "In", "As", "In", "As", "In", "As", "In", "As", "In", "As", "In", "As", "In", "As", "In", "As", "In", "As", "In", "As", "In", "As", "In", "As", "In", "As", "In", "As", "In", "As", "In", "As", "In", "As", "As", "In", "As", "As", "In", "In", "In", "As", "Pd", "As", "Pd", "Pd", "In", "As", "In", "As", "In", "Pd", "Pd", "Cu", "Cu", "Cu", "Pd", "Cu", "Cu", "Cu", "Cu", "Cu", "Cu", "Cu", "Cu", "Cu", "Cu", "Pd", "Cu", "Cu", "Pd", "Pd", "Cu", "Pd", "Cu", "Cu", "Cu", "Cu", "Cu", "Cu", "Cu", "Cu", "Cu", "Cu", "Cu", "Cu", "Pd", "Pd", "Pd", "Pd", "Cu", "Cu", "Cu", "Cu", "Cu", "Cu", "Cu", "Cu", "Cu", "Cu", "Cu", "Cu", "Pd", "Pd", "Pd", "Pd", "Cu", "Cu", "Cu", "Cu", "Cu", "Cu", "Cu", "Cu"], "cartesian_positions_angstrom": [[0.224, 0.545, -18.103], [2.391, 3.585, -18.105], [-4.106, 8.162, -18.124], [-1.958, 6.645, -18.109], [-4.125, 3.56, -18.104], [-6.262, 5.109, -18.091], [-1.944, 2.088, -18.002], [0.204, 5.099, -17.98], [2.41, 5.902, -16.898], [-4.105, 5.89, -16.893], [-4.042, 10.398, -16.841], [-2.011, 4.402, -16.822], [-6.289, 7.445, -16.838], [-1.946, 8.865, -16.818], [0.277, 2.802, -16.741], [0.135, 7.385, -16.732], [-1.986, 6.627, -15.598], [0.177, 0.44, -15.528], [-4.152, 3.596, -15.508], [2.412, 3.761, -15.5], [-4.149, 8.07, -15.515], [-6.235, 5.185, -15.46], [0.252, 5.144, -15.368], [-1.936, 2.088, -15.226], [-3.95, 5.773, -14.351], [-4.245, 10.579, -14.178], [-6.54, 7.701, -14.12], [-1.93, 8.881, -14.059], [-1.712, 4.476, -13.983], [2.138, 5.906, -13.739], [-2.146, 1.93, -12.311], [-0.042, 5.939, -12.155], [4.096, 6.157, -11.776], [-1.997, 7.705, -11.731], [-4.159, 6.195, -11.666], [-6.512, 7.406, -11.586], [-0.007, 4.609, -9.824], [-2.097, 2.967, -9.767], [-4.375, 10.67, -9.695], [-4.213, 4.544, -9.655], [-2.126, 9.278, -9.636], [2.104, 3.08, -9.633], [2.158, 7.608, -7.58], [-0.012, 6.086, -7.589], [-2.14, 7.656, -7.559], [-4.325, 12.209, -7.536], [-6.48, 7.608, -7.537], [-4.286, 6.132, -7.523], [-2.16, 9.162, -5.399], [-4.319, 4.581, -5.399], [-6.478, 9.162, -5.399], [-4.319, 10.689, -5.399], [-2.16, 3.054, -5.399], [0.0, 4.581, -5.399], [-4.319, 6.108, -3.239], [-2.16, 7.635, -3.239], [-8.638, 6.108, -3.239], [-6.478, 7.635, -3.239], [0.0, 6.108, -3.239], [-2.16, 1.527, -3.239], [-2.16, 9.162, -1.08], [-4.319, 4.581, -1.08], [-6.478, 9.162, -1.08], [-4.319, 10.689, -1.08], [-2.16, 3.054, -1.08], [0.0, 4.581, -1.08], [-4.319, 6.108, 1.08], [-2.16, 7.635, 1.08], [-8.638, 6.108, 1.08], [-6.478, 7.635, 1.08], [0.0, 6.108, 1.08], [-2.16, 1.527, 1.08], [-2.16, 9.162, 3.239], [-4.319, 4.581, 3.239], [-6.478, 9.162, 3.239], [-4.319, 10.689, 3.239], [-2.16, 3.054, 3.239], [0.0, 4.581, 3.239], [-4.319, 6.108, 5.399], [-2.16, 7.635, 5.399], [-8.638, 6.108, 5.399], [-6.478, 7.635, 5.399], [0.0, 6.108, 5.399], [-2.16, 1.527, 5.399], [2.187, 3.18, 7.443], [-4.292, 4.52, 7.525], [-2.133, 3.038, 7.533], [-4.254, 10.712, 7.573], [-0.038, 4.602, 7.604], [-2.143, 9.098, 7.614], [-6.254, 7.669, 9.483], [2.065, 7.385, 9.548], [-8.462, 6.258, 9.621], [-4.651, 5.576, 9.89], [-0.205, 5.936, 9.915], [-1.918, 8.194, 10.21], [-3.768, 2.731, 11.01], [-2.366, 4.748, 11.44], [-1.632, 10.208, 11.78], [-3.423, 7.048, 11.878], [-5.692, 8.619, 11.854], [0.687, 4.279, 12.163], [-1.786, 1.374, 12.226], [-7.871, 5.579, 12.208], [-1.237, 7.951, 13.261], [2.916, 4.881, 13.283], [0.672, 1.812, 13.322], [-5.735, 6.321, 13.359], [-3.604, 9.371, 13.399], [-1.284, 3.671, 13.446], [-3.662, 4.746, 13.476], [0.662, 6.22, 13.612], [-3.595, 7.118, 14.643], [-5.729, 8.632, 14.69], [-3.484, 2.511, 14.758], [-7.913, 5.614, 14.736], [-1.45, 10.177, 14.768], [0.823, 4.036, 14.814], [-1.517, 5.694, 14.848], [2.912, 7.106, 14.834], [2.916, 4.824, 15.987], [-5.725, 6.364, 15.982], [-1.408, 7.922, 16.027], [0.762, 1.774, 15.991], [-3.583, 9.398, 15.993], [-1.386, 3.326, 16.02], [-3.594, 4.812, 16.052], [0.726, 6.36, 16.105], [-3.559, 2.556, 17.337], [-7.89, 5.596, 17.273], [-1.422, 5.592, 17.358], [-5.737, 8.649, 17.274], [-1.414, 1.029, 17.327], [-5.749, 4.082, 17.32], [0.748, 4.066, 17.327], [-3.557, 7.113, 17.272], [0.75, 6.363, 18.63], [-3.579, 9.407, 18.569], [-1.414, 3.307, 18.597], [-5.728, 6.369, 18.562], [2.911, 4.836, 18.569], [-1.408, 7.894, 18.612], [0.75, 1.775, 18.572], [-3.581, 4.837, 18.63], [-1.409, 1.016, 19.876], [-5.738, 4.072, 19.884], [0.747, 4.071, 19.876], [-3.566, 7.128, 19.873], [-7.884, 5.592, 19.85], [-3.58, 2.552, 19.902], [-5.731, 8.656, 19.852], [-1.418, 5.604, 19.895], [2.904, 4.833, 21.141], [-1.414, 7.896, 21.201], [0.746, 1.782, 21.13], [-3.579, 4.835, 21.216], [-3.574, 9.407, 21.143], [0.745, 6.369, 21.169], [-5.723, 6.369, 21.137], [-1.417, 3.31, 21.16], [-7.898, 5.595, 22.404], [-3.579, 2.556, 22.472], [-5.738, 8.66, 22.422], [-1.433, 5.618, 22.433], [-5.737, 4.081, 22.451], [-1.411, 1.012, 22.428], [-3.566, 7.118, 22.469], [0.745, 4.081, 22.434]]}, "structure_relaxed_in_r2scan": {"lattice_angstrom": [[4.319, 6.108, 0.0], [-8.638, 6.108, 0.0], [-3.781, -0.29, 41.802]], "species": ["Cu", "Cu", "Pd", "Cu", "Cu", "Pd", "Pd", "Pd", "Cu", "Cu", "Cu", "Cu", "Cu", "Cu", "Cu", "Cu", "Cu", "Pd", "Pd", "Pd", "Cu", "Cu", "As", "In", "As", "As", "In", "In", "Pd", "Pd", "As", "In", "In", "As", "In", "As", "As", "In", "As", "As", "In", "In", "As", "In", "As", "In", "As", "In", "In", "As", "In", "As", "In", "As", "In", "As", "In", "As", "In", "As", "In", "As", "In", "As", "In", "As", "In", "As", "In", "As", "In", "As", "In", "As", "In", "As", "In", "As", "In", "As", "In", "As", "In", "As", "In", "As", "In", "As", "As", "In", "As", "As", "In", "In", "In", "As", "Pd", "As", "Pd", "Pd", "In", "As", "In", "As", "In", "Pd", "Pd", "Cu", "Cu", "Cu", "Pd", "Cu", "Cu", "Cu", "Cu", "Cu", "Cu", "Cu", "Cu", "Cu", "Cu", "Pd", "Cu", "Cu", "Pd", "Pd", "Cu", "Pd", "Cu", "Cu", "Cu", "Cu", "Cu", "Cu", "Cu", "Cu", "Cu", "Cu", "Cu", "Cu", "Pd", "Pd", "Pd", "Pd", "Cu", "Cu", "Cu", "Cu", "Cu", "Cu", "Cu", "Cu", "Cu", "Cu", "Cu", "Cu", "Pd", "Pd", "Pd", "Pd", "Cu", "Cu", "Cu", "Cu", "Cu", "Cu", "Cu", "Cu"], "cartesian_positions_angstrom": [[0.222, 0.554, -18.116], [2.383, 3.593, -18.12], [-4.109, 8.172, -18.132], [-1.957, 6.656, -18.132], [-4.122, 3.575, -18.131], [-6.259, 5.119, -18.114], [-1.949, 2.101, -18.002], [0.202, 5.11, -18.004], [2.424, 5.903, -16.908], [-4.108, 5.894, -16.927], [-4.043, 10.419, -16.879], [-2.018, 4.422, -16.828], [-6.304, 7.456, -16.855], [-1.943, 8.886, -16.847], [0.279, 2.801, -16.736], [0.118, 7.423, -16.764], [-2.023, 6.673, -15.637], [0.173, 0.438, -15.527], [-4.171, 3.626, -15.524], [2.461, 3.759, -15.518], [-4.158, 8.078, -15.545], [-6.24, 5.204, -15.486], [0.287, 5.176, -15.462], [-1.958, 2.096, -15.209], [-3.95, 5.798, -14.348], [-4.19, 10.556, -14.168], [-6.556, 7.733, -14.126], [-1.918, 8.87, -14.06], [-1.658, 4.568, -14.058], [2.104, 5.867, -13.746], [-2.151, 1.874, -12.289], [-0.063, 5.945, -12.161], [4.104, 6.123, -11.811], [-2.016, 7.708, -11.702], [-4.166, 6.182, -11.681], [-6.522, 7.383, -11.574], [-0.023, 4.593, -9.815], [-2.103, 2.928, -9.778], [-4.376, 10.66, -9.69], [-4.205, 4.54, -9.648], [-2.122, 9.277, -9.631], [2.097, 3.069, -9.645], [2.154, 7.602, -7.561], [-0.017, 6.076, -7.599], [-2.139, 7.659, -7.545], [-4.328, 12.198, -7.548], [-6.484, 7.609, -7.53], [-4.288, 6.129, -7.537], [-2.16, 9.162, -5.399], [-4.319, 4.581, -5.399], [-6.478, 9.162, -5.399], [-4.319, 10.689, -5.399], [-2.16, 3.054, -5.399], [0.0, 4.581, -5.399], [-4.319, 6.108, -3.239], [-2.16, 7.635, -3.239], [-8.638, 6.108, -3.239], [-6.478, 7.635, -3.239], [0.0, 6.108, -3.239], [-2.16, 1.527, -3.239], [-2.16, 9.162, -1.08], [-4.319, 4.581, -1.08], [-6.478, 9.162, -1.08], [-4.319, 10.689, -1.08], [-2.16, 3.054, -1.08], [0.0, 4.581, -1.08], [-4.319, 6.108, 1.08], [-2.16, 7.635, 1.08], [-8.638, 6.108, 1.08], [-6.478, 7.635, 1.08], [0.0, 6.108, 1.08], [-2.16, 1.527, 1.08], [-2.16, 9.162, 3.239], [-4.319, 4.581, 3.239], [-6.478, 9.162, 3.239], [-4.319, 10.689, 3.239], [-2.16, 3.054, 3.239], [0.0, 4.581, 3.239], [-4.319, 6.108, 5.399], [-2.16, 7.635, 5.399], [-8.638, 6.108, 5.399], [-6.478, 7.635, 5.399], [0.0, 6.108, 5.399], [-2.16, 1.527, 5.399], [2.194, 3.173, 7.45], [-4.302, 4.532, 7.512], [-2.157, 3.026, 7.549], [-4.246, 10.713, 7.571], [-0.038, 4.575, 7.564], [-2.141, 9.082, 7.644], [-6.279, 7.658, 9.482], [2.033, 7.404, 9.577], [-8.505, 6.272, 9.634], [-4.632, 5.579, 9.912], [-0.219, 5.924, 9.875], [-1.876, 8.18, 10.217], [-3.759, 2.774, 11.112], [-2.348, 4.812, 11.441], [-1.613, 10.254, 11.819], [-3.424, 7.076, 11.917], [-5.691, 8.622, 11.862], [0.732, 4.272, 12.154], [-1.809, 1.407, 12.288], [-7.875, 5.6, 12.203], [-1.247, 7.962, 13.282], [2.927, 4.898, 13.299], [0.654, 1.824, 13.345], [-5.745, 6.339, 13.393], [-3.607, 9.395, 13.414], [-1.259, 3.73, 13.457], [-3.646, 4.764, 13.5], [0.645, 6.198, 13.625], [-3.609, 7.131, 14.671], [-5.731, 8.638, 14.702], [-3.484, 2.518, 14.754], [-7.915, 5.628, 14.759], [-1.444, 10.196, 14.771], [0.83, 4.028, 14.844], [-1.538, 5.712, 14.874], [2.907, 7.096, 14.874], [2.912, 4.822, 16.003], [-5.729, 6.371, 16.003], [-1.402, 7.938, 16.041], [0.759, 1.779, 16.012], [-3.581, 9.411, 16.006], [-1.394, 3.334, 16.024], [-3.603, 4.813, 16.07], [0.71, 6.363, 16.119], [-3.565, 2.564, 17.334], [-7.894, 5.603, 17.29], [-1.429, 5.591, 17.37], [-5.738, 8.649, 17.287], [-1.422, 1.034, 17.345], [-5.751, 4.09, 17.324], [0.745, 4.064, 17.336], [-3.559, 7.12, 17.281], [0.741, 6.366, 18.637], [-3.579, 9.41, 18.567], [-1.417, 3.314, 18.6], [-5.729, 6.368, 18.567], [2.902, 4.838, 18.565], [-1.415, 7.901, 18.614], [0.744, 1.78, 18.577], [-3.585, 4.838, 18.633], [-1.407, 1.012, 19.871], [-5.739, 4.074, 19.878], [0.745, 4.072, 19.869], [-3.571, 7.126, 19.872], [-7.886, 5.592, 19.838], [-3.578, 2.549, 19.898], [-5.731, 8.654, 19.841], [-1.421, 5.608, 19.896], [2.903, 4.831, 21.126], [-1.41, 7.897, 21.19], [0.751, 1.782, 21.122], [-3.577, 4.832, 21.208], [-3.57, 9.406, 21.127], [0.747, 6.368, 21.157], [-5.728, 6.364, 21.126], [-1.416, 3.306, 21.147], [-7.893, 5.591, 22.375], [-3.58, 2.55, 22.46], [-5.736, 8.658, 22.394], [-1.429, 5.618, 22.419], [-5.731, 4.074, 22.431], [-1.407, 1.01, 22.406], [-3.562, 7.117, 22.443], [0.744, 4.08, 22.409]]}}, {"contact_face": "(110)", "contact_strains_percent": [-4.0, -4.0], "area_angstrom2": 52.8, "formula": "As28Cu46In28Pd20", "electron_barrier_eV": -0.38, "hole_barrier_eV": 0.63, "interface_energy_J_per_m2": 0.53, "rough_electron_barriers_at_the_semiconductors_upper_and_lower_faces_from_the_field_in_its_middle_eV": [-0.28, -0.48], "k_mesh": [4, 4, 1], "largest_force_eV_per_angstrom": 0.075, "relaxation_settled": true, "thickest_mixed_layer_angstrom": 0.7, "contact_atoms": 66, "contact_atoms_over_3.6_angstrom_from_the_semiconductors": 44, "structure_from_the_learned_potential": {"lattice_angstrom": [[0.0, 6.108, 0.0], [-8.638, 0.0, 0.0], [-1.9, -2.789, 44.961]], "species": ["Pd", "Pd", "Cu", "Cu", "Cu", "Pd", "Cu", "Cu", "Cu", "Cu", "Cu", "Cu", "Cu", "Cu", "Pd", "Pd", "Pd", "In", "As", "As", "Pd", "In", "As", "In", "As", "In", "In", "As", "As", "In", "As", "As", "In", "In", "In", "As", "In", "As", "In", "As", "In", "As", "In", "As", "In", "As", "In", "As", "In", "As", "In", "As", "In", "As", "In", "As", "In", "As", "As", "In", "In", "As", "In", "As", "As", "In", "As", "In", "In", "As", "As", "In", "As", "In", "Pd", "Pd", "Pd", "Pd", "Cu", "Cu", "Cu", "Cu", "Cu", "Cu", "Cu", "Cu", "Cu", "Pd", "Pd", "Cu", "Cu", "Pd", "Cu", "Cu", "Cu", "Cu", "Cu", "Cu", "Cu", "Cu", "Cu", "Pd", "Pd", "Pd", "Cu", "Cu", "Cu", "Cu", "Cu", "Cu", "Cu", "Cu", "Cu", "Pd", "Pd", "Pd", "Cu", "Cu", "Cu", "Cu", "Cu", "Cu"], "cartesian_positions_angstrom": [[-3.642, 0.65, -18.412], [-6.453, 4.762, -18.389], [-2.162, 4.728, -18.394], [-5.046, 2.698, -18.385], [-7.904, 0.689, -18.38], [-0.692, 2.71, -18.349], [-2.872, 2.678, -17.065], [0.011, 4.771, -17.077], [-1.489, 0.638, -17.07], [-4.285, 4.712, -17.041], [-7.165, 2.727, -17.008], [-5.795, 0.707, -16.965], [-3.621, 0.591, -15.736], [-6.529, 4.789, -15.709], [-8.088, 0.786, -15.608], [-2.031, 4.636, -15.564], [-4.954, 2.738, -15.552], [-1.687, 2.106, -14.647], [-4.136, 4.687, -14.297], [-0.048, 4.986, -14.157], [-5.688, 0.478, -14.076], [-7.196, 2.787, -14.032], [-2.131, 1.601, -12.002], [-4.216, 0.023, -11.853], [-6.517, 1.524, -11.784], [-0.06, 0.018, -11.706], [-2.16, 3.038, -9.764], [-4.289, 4.6, -9.74], [-0.005, 4.538, -9.653], [-6.446, 3.102, -9.652], [-2.162, 1.536, -7.589], [-6.467, 1.514, -7.555], [-4.303, 6.111, -7.543], [-0.008, 6.124, -7.528], [-2.16, 3.054, -5.399], [-4.319, 4.581, -5.399], [-6.478, 3.054, -5.399], [0.0, 4.581, -5.399], [0.0, 0.0, -3.239], [-2.16, 1.527, -3.239], [-4.319, 0.0, -3.239], [-6.478, 1.527, -3.239], [-6.478, 3.054, -1.08], [0.0, 4.581, -1.08], [-2.16, 3.054, -1.08], [-4.319, 4.581, -1.08], [-4.319, 0.0, 1.08], [-6.478, 1.527, 1.08], [0.0, 0.0, 1.08], [-2.16, 1.527, 1.08], [-2.16, 3.054, 3.239], [-4.319, 4.581, 3.239], [-6.478, 3.054, 3.239], [0.0, 4.581, 3.239], [0.0, 0.0, 5.399], [-2.16, 1.527, 5.399], [-4.319, 0.0, 5.399], [-6.478, 1.527, 5.399], [-4.316, 4.553, 7.528], [-6.506, 3.072, 7.537], [-2.143, 3.051, 7.554], [-0.012, 4.602, 7.594], [-4.301, 0.038, 9.61], [-6.49, 1.487, 9.666], [-2.16, 1.551, 9.745], [-0.023, 6.114, 9.774], [-4.343, 4.564, 11.709], [-6.505, 3.027, 11.766], [-2.145, 3.085, 11.898], [-8.604, 4.583, 11.961], [-1.521, 1.276, 13.945], [-4.534, 5.688, 14.039], [-6.248, 1.94, 14.262], [-0.149, 4.683, 14.662], [-2.528, 3.346, 14.729], [-8.426, 2.056, 15.506], [-5.564, 3.885, 15.678], [-2.471, 5.963, 15.69], [-4.223, 1.736, 15.746], [-6.83, 6.115, 15.748], [-1.9, 1.997, 17.026], [-7.674, 4.019, 17.085], [-3.377, 3.97, 17.1], [-0.38, 6.104, 17.104], [-4.762, 5.92, 17.142], [-6.306, 1.956, 17.186], [-2.589, 6.042, 18.425], [-1.187, 4.013, 18.402], [-4.069, 1.926, 18.428], [-8.402, 1.97, 18.457], [-5.52, 3.96, 18.488], [-6.921, 6.014, 18.498], [-6.218, 1.945, 19.831], [-3.342, 3.992, 19.784], [-0.461, 6.025, 19.802], [-4.763, 6.026, 19.824], [-1.904, 1.968, 19.781], [-7.682, 3.977, 19.814], [-6.944, 6.019, 21.175], [-4.052, 1.962, 21.157], [-1.19, 3.985, 21.15], [-5.501, 3.992, 21.164], [-2.61, 6.033, 21.154], [-8.389, 1.943, 21.165], [-4.77, 6.031, 22.516], [-1.903, 1.954, 22.514], [-7.667, 3.983, 22.512], [-3.339, 3.997, 22.509], [-0.465, 6.018, 22.52], [-6.218, 1.953, 22.514], [-5.497, 3.989, 23.858], [-2.619, 6.028, 23.877], [-8.384, 1.948, 23.862], [-4.053, 1.96, 23.869], [-1.19, 3.986, 23.868], [-6.934, 6.021, 23.863], [-3.342, 3.996, 25.238], [-0.456, 6.033, 25.222], [-6.219, 1.94, 25.207], [-1.896, 1.957, 25.236], [-7.672, 3.991, 25.203], [-4.769, 6.022, 25.23]]}, "structure_relaxed_in_r2scan": {"lattice_angstrom": [[0.0, 6.108, 0.0], [-8.638, 0.0, 0.0], [-1.895, -2.786, 45.001]], "species": ["Pd", "Pd", "Cu", "Cu", "Cu", "Pd", "Cu", "Cu", "Cu", "Cu", "Cu", "Cu", "Cu", "Cu", "Pd", "Pd", "Pd", "In", "As", "As", "Pd", "In", "As", "In", "As", "In", "In", "As", "As", "In", "As", "As", "In", "In", "In", "As", "In", "As", "In", "As", "In", "As", "In", "As", "In", "As", "In", "As", "In", "As", "In", "As", "In", "As", "In", "As", "In", "As", "As", "In", "In", "As", "In", "As", "As", "In", "As", "In", "In", "As", "As", "In", "As", "In", "Pd", "Pd", "Pd", "Pd", "Cu", "Cu", "Cu", "Cu", "Cu", "Cu", "Cu", "Cu", "Cu", "Pd", "Pd", "Cu", "Cu", "Pd", "Cu", "Cu", "Cu", "Cu", "Cu", "Cu", "Cu", "Cu", "Cu", "Pd", "Pd", "Pd", "Cu", "Cu", "Cu", "Cu", "Cu", "Cu", "Cu", "Cu", "Cu", "Pd", "Pd", "Pd", "Cu", "Cu", "Cu", "Cu", "Cu", "Cu"], "cartesian_positions_angstrom": [[-3.645, 0.651, -18.425], [-6.458, 4.756, -18.391], [-2.166, 4.725, -18.412], [-5.046, 2.702, -18.395], [-7.9, 0.686, -18.39], [-0.696, 2.704, -18.37], [-2.871, 2.688, -17.08], [-0.003, 4.763, -17.095], [-1.494, 0.628, -17.089], [-4.273, 4.709, -17.057], [-7.174, 2.72, -17.014], [-5.797, 0.713, -16.975], [-3.633, 0.598, -15.758], [-6.505, 4.806, -15.734], [-8.083, 0.756, -15.642], [-2.033, 4.681, -15.555], [-4.952, 2.734, -15.578], [-1.643, 2.133, -14.694], [-4.165, 4.697, -14.326], [-0.02, 4.952, -14.131], [-5.72, 0.468, -14.016], [-7.181, 2.77, -14.075], [-2.132, 1.636, -11.997], [-4.21, 0.054, -11.85], [-6.542, 1.51, -11.775], [-0.087, 0.016, -11.729], [-2.157, 3.035, -9.759], [-4.284, 4.603, -9.73], [-0.01, 4.549, -9.649], [-6.445, 3.11, -9.676], [-2.163, 1.538, -7.572], [-6.466, 1.527, -7.556], [-4.306, 6.113, -7.552], [-0.004, 6.126, -7.537], [-2.16, 3.054, -5.399], [-4.319, 4.581, -5.399], [-6.478, 3.054, -5.399], [0.0, 4.581, -5.399], [0.0, 0.0, -3.239], [-2.16, 1.527, -3.239], [-4.319, 0.0, -3.239], [-6.478, 1.527, -3.239], [-6.478, 3.054, -1.08], [0.0, 4.581, -1.08], [-2.16, 3.054, -1.08], [-4.319, 4.581, -1.08], [-4.319, 0.0, 1.08], [-6.478, 1.527, 1.08], [0.0, 0.0, 1.08], [-2.16, 1.527, 1.08], [-2.16, 3.054, 3.239], [-4.319, 4.581, 3.239], [-6.478, 3.054, 3.239], [0.0, 4.581, 3.239], [0.0, 0.0, 5.399], [-2.16, 1.527, 5.399], [-4.319, 0.0, 5.399], [-6.478, 1.527, 5.399], [-4.316, 4.554, 7.518], [-6.509, 3.073, 7.55], [-2.145, 3.044, 7.569], [-0.018, 4.605, 7.58], [-4.312, 0.039, 9.612], [-6.5, 1.492, 9.662], [-2.165, 1.554, 9.752], [-0.027, 6.106, 9.779], [-4.377, 4.569, 11.698], [-6.515, 3.005, 11.805], [-2.174, 3.087, 11.942], [-8.616, 4.579, 11.947], [-1.539, 1.238, 13.908], [-4.492, 5.685, 14.045], [-6.222, 1.902, 14.263], [-0.116, 4.69, 14.667], [-2.473, 3.331, 14.753], [-8.428, 2.043, 15.514], [-5.575, 3.892, 15.673], [-2.473, 5.95, 15.713], [-4.2, 1.769, 15.768], [-6.836, 6.121, 15.775], [-1.89, 1.98, 17.038], [-7.674, 4.011, 17.092], [-3.379, 3.964, 17.098], [-0.386, 6.116, 17.114], [-4.756, 5.918, 17.135], [-6.309, 1.964, 17.184], [-2.598, 6.04, 18.423], [-1.192, 4.019, 18.388], [-4.082, 1.926, 18.422], [-8.399, 1.973, 18.47], [-5.522, 3.964, 18.48], [-6.918, 6.018, 18.485], [-6.219, 1.947, 19.831], [-3.342, 3.991, 19.778], [-0.459, 6.021, 19.796], [-4.765, 6.025, 19.823], [-1.904, 1.971, 19.768], [-7.683, 3.983, 19.808], [-6.947, 6.018, 21.182], [-4.049, 1.965, 21.157], [-1.192, 3.981, 21.152], [-5.499, 3.992, 21.166], [-2.61, 6.036, 21.152], [-8.391, 1.942, 21.171], [-4.77, 6.036, 22.522], [-1.905, 1.952, 22.526], [-7.668, 3.98, 22.519], [-3.335, 4.0, 22.518], [-0.466, 6.019, 22.527], [-6.219, 1.952, 22.519], [-5.496, 3.991, 23.867], [-2.619, 6.029, 23.889], [-8.383, 1.949, 23.877], [-4.054, 1.961, 23.882], [-1.189, 3.987, 23.884], [-6.935, 6.022, 23.878], [-3.339, 3.997, 25.258], [-0.454, 6.032, 25.249], [-6.222, 1.945, 25.226], [-1.894, 1.958, 25.263], [-7.667, 3.988, 25.228], [-4.769, 6.02, 25.254]]}}], "notes_on_the_results": {"notes": ["at electron barriers under 0.11 eV the Fermi level is inside r²SCAN's own conduction band, whose electrons may hold the barrier up", "in 2 of its 3 cells the two crystals have mixed, so the interface isn't abrupt: the barrier there is that of the mixed layer found, and not of the contact's own crystal and face, and the interface energy includes the heat of that reaction, as far as this thin cell and short search let it go", "the search could add or remove atoms at the chemical potentials given, as if from a reservoir, and the interface energy includes what that gained; had the two crystals been their only source, with pure elements left over, the same cells would give 0.72 J/m², or less if those elements reacted in turn"]}, "run_times": ["structure search with the learned potential PET-MAD, 3 runs (122 to 168 atoms): 703 to 1,112 s each on 16 vCPUs (AMD EPYC, Intel Xeon).", "r²SCAN relaxation in our DFT code, 3 runs (122 to 168 atoms): 326 to 380 s each on 16 vCPUs (AMD EPYC, Intel Xeon).", "r²SCAN single point in our DFT code (166 atoms): 872 s on 60 vCPUs (AMD EPYC).", "r²SCAN single point in our DFT code (168 atoms): 564 s on 60 vCPUs (AMD EPYC).", "r²SCAN single point in our DFT code (122 atoms): 318 s on 16 vCPUs (AMD EPYC)."]}